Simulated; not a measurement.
{"formula": "RbSc2Cl6", "space_group": "C2/m", "property": "relaxed structure and formation energy", "method": {"name": "r²SCAN+rVV10", "program": "dft"}, "notes": ["A learned potential took the relaxation's first steps, and DFT finished it. No distortion of lower symmetry was looked for, except any that an order of spins or orbitals brings, so the crystal may be unstable against one.", "The hull is built from a list of measured and predicted phases of these elements, in the same method. Most of those were relaxed by a learned potential and then loosely by DFT, which in a few left the potential's cell as it was.", "In our tests the cohesive energies of 22 transition metals missed by 0.4 eV per atom on average, and a compound carries its elements' errors in proportion.", "A label such as Cl1 counts that element's sites, in the structure's order.", "The formation energy is relative to bcc Rb, hcp Sc (ferromagnetic in r²SCAN+rVV10, unlike the real metal; the moments lower that metal by about 40 meV per Sc atom) and Cl₂ molecules.", "Its gap is called direct or indirect in the zone of the magnetic cell, which is twice as large as the crystal's primitive cell and folds its bands.", "Without a U, the gap in r²SCAN+rVV10 of a compound with moments on an open d shell can be several times too narrow.", "r²SCAN+rVV10 can choose the wrong magnetic order, or give one to a crystal that really has none."], "structure": {"cell": {"a": 6.482, "b": 10.959, "c": 7.494, "beta": 92.15}, "sites": [["Rb", "2a", 0, 0, 0], ["Sc", "4h", 0, 0.3472, 0.5], ["Cl", "4i", 0.3736, 0, 0.7196], ["Cl", "8j", 0.1714, 0.178, 0.3136]], "relaxed_in": "r²SCAN+rVV10", "before_relaxation": {"source": "a calculated one from the Alexandria database", "space_group": "P-31m", "cell": {"a": 6.584, "c": 7.527}, "sites": [["Rb", "1a", 0, 0, 0], ["Sc", "2d", "1/3", "2/3", 0.5], ["Cl", "6k", 0.3675, 0, 0.3038]]}}, "values": {"formation_energy_eV_per_atom": -2.417, "energy_above_hull_meV_per_atom": 21, "cohesive_energy_eV_per_atom": 4.32, "band_gap_eV": 0.78, "gap_is_direct": false, "least_direct_gap_eV": 0.8, "density_g_per_cm3": 2.42, "volume_Å3_per_atom": 29.56, "magnetic_order": "antiferromagnetic", "kind_of_order_is_decided_in_this_method": true, "net_moment_μB_per_formula_unit": 0.0, "dimensions_of_bonding": 3, "is_polar": false, "nearest_neighbours_Å": {"Sc–Cl": 2.51, "Rb–Cl": 3.22}, "neighbours": {"Rb": "6 Cl (4 at 3.22 and 2 at 3.27 Å) [RbCl₆ octahedron, angles 75 to 105°]", "Sc": "6 Cl (2 at 2.51, 2 at 2.52 and 2 at 2.60 Å) and 1 Sc at 3.35 Å [ScCl₆ octahedron, angles 81 to 98°]", "Cl1": "2 Sc at 2.51 Å (84° apart) and 1 Rb at 3.27 Å", "Cl2": "2 Sc at 2.52 and 2.60 Å (99° apart) and 1 Rb at 3.22 Å"}, "lowest_mixture_of_other_formulas": [{"formula": "RbSc4Cl11", "space_group": "Pmma", "share_of_atoms": 0.593, "formation_energy_eV_per_atom": -2.44, "structure_is_by_analogy": true}, {"formula": "Rb3Sc2Cl9", "space_group": "R-3c", "share_of_atoms": 0.346, "formation_energy_eV_per_atom": -2.495, "structure_is_by_analogy": true}, {"formula": "Sc2Cl3", "space_group": "Pbam", "share_of_atoms": 0.062, "formation_energy_eV_per_atom": -2.085, "structure_is_from": "our own calculations"}], "energy_above_that_mixture_meV_per_atom": 21}, "notes_on_the_results": {"notes": ["The crystal's relaxation began in space group P-31m with 9 atoms in the primitive cell, and didn't keep that symmetry.", "Through its 6 Cl, Sc shares edges with 3 Sc. That count leaves out Rb.", "No other structure of this formula was found to lie lower."], "on_the_method": {"known_error": "On compounds with a large volume per atom in our tests, it missed measured formation enthalpies by 0.06 eV per atom and volumes by 1.7% on average. Its competing phases and elements may have used any of our builds. Put on one zero, their energies agreed within 0.13 meV per atom in nine of ten, but about one magnetic run in fifty ended in another state."}}, "run_times": {"relaxation_and_ground_state": ["The learned potential PET-MAD, first guess at the structure, which DFT may not use (9 atoms): 14 s on 4 vCPUs (AMD EPYC).", "r²SCAN+rVV10 single point, 5 runs (9 atoms): from 4 s (5×5×5 k-mesh, light settings) to 11 s (48 k-points, spin-polarised) on 4 vCPUs, summing to 34 s.", "r²SCAN+rVV10 single point, 14 runs (spin-polarised): from 4 s (18 atoms, 75 k-points, light settings) to 20 s (18 atoms, 90 k-points, light settings) on 16 vCPUs, summing to 2.0 min.", "r²SCAN+rVV10 relaxation, 3 runs (spin-polarised): from 8 s (9 atoms, 180 k-points, 5 steps) to 19 s (9 atoms, 144 k-points, 9 steps) on 16 vCPUs (AMD EPYC), summing to 40 s.", "r²SCAN+rVV10 single point (9 atoms, 5×5×5 k-mesh, spin-polarised, light settings): 24 s on 4 vCPUs (AMD EPYC).", "r²SCAN+rVV10 single point, 3 runs (spin-polarised, light settings): from 15 s to 23 s (both of those: 9 atoms, 81 k-points) on 16 vCPUs, summing to 61 s.", "r²SCAN+rVV10 single point with band energies, 3 runs (18 atoms, 72 k-points, spin-polarised): from 11 s (bands at 10 k-points) to 31 s (bands at 59 k-points) on 16 vCPUs, summing to 62 s.", "Together these used 80 vCPU-minutes."]}}